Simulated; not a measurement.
{"title": "A matched pair for the selective deposition of Mo: MoCl₅, with HexSH as the inhibitor, on Mo(110) and on SiO₂", "precursor": "MoCl₅ [molybdenum pentachloride]", "inhibitor": "HexSH [hexanethiol]", "co-reactant": "H₂ [hydrogen]", "series": ["Selective deposition: MoCl₅ [molybdenum pentachloride], after each inhibitor, on two surfaces. The first is bare Mo(110), and the second is amorphous SiO₂ with 4.1 OH per nm²"], "method": "Plane-wave PAW DFT, on periodic slabs. Learned potentials quenched any glass and proposed the poses and paths, and r²SCAN+rVV10 refined the lowest, so it gives the structures, bond lengths and charges. The other functionals' energies are single points on those structures, with hybrids only where the slab has a gap. A lower pose or path may exist, and only a few sorts of first reaction were searched. On a layer those were up to three sorts at what is left of the surface, and one attack on the inhibitor.", "known_errors": "Such calculations failed our test of whether they predict a measured selectivity. A kinetic rule, which we fixed beforehand, turned their energies into a call of growth on one surface, on the other, or with no selectivity. It was right for 22 of 50 published cases (44%), where always saying “no selectivity” is right for 25. Of the 25 selective cases it got 6 and had 3 backwards, and it called 9 of the other 25 selective. Where all the functionals agreed it was right for 19 of 38. On 24 further cases it got 11, as does that same guess. This tests the slabs, the energies and that rule together, and says nothing of any one energy's accuracy. The simpler comparisons of rates that are given here weren't tested themselves, and neither they nor the methods' agreement should be read as a forecast of whether or where a film grows. Each surface is one small, ideal patch, which is taken to stay as it is. A rate is that of the most reactive site that was found, however scarce, so a face with few such sites can seem as reactive as one with many. Steps, grain boundaries, dirt, later reactions, the precursor's decomposition in the gas and the growth of nuclei are left out, so a ratio of first steps' rates isn't a film's selectivity. This method's transition states missed our check against measurements: r²SCAN+rVV10 put 18 of 19, mostly of small molecules on silicon and metals, lower against the gas than experiments do, and was off by 0.38 eV on average (76% of their mean size, or 3.7 decades in a rate at 250 °C), and rev-vdW-DF2 by 0.30 eV (59%). A second check judged r²SCAN+rVV10's mean errors by pass marks that we fixed beforehand. Its measurements are mostly of small molecules, and its desorptions mostly of weakly bound ones, near 200 K. The 55 free-energy barriers to desorption from metals were 22% off, mostly too high, which passes, but is no better than guessing one value for all (rev-vdW-DF2 was 30% off, mostly too low, and misses). Without Au and Ag r²SCAN+rVV10's error is 32%, which would miss. The 31 on bare oxides and graphite were 18% off, which passes (rev-vdW-DF2 was 29% off, and misses). The 20 prefactors of desorption were 1.5 decades off, mostly too high, which only just passes, but is no better than guessing one value for all. The 16 free-energy barriers to a first reaction on metals were 26% off, mostly too low, which misses (rev-vdW-DF2 was 26% off, mostly too low, and misses). The 14 free-energy barriers to a layer's decomposition on metals were 51% off, mostly too high, which misses, and is no better than guessing one value for all (rev-vdW-DF2 was 50% off, and misses). The worst was four times too high, in a perfect layer that left its fragments no free site, and 3 more layers gave no value. The 10 chances that a precursor reacts at a collision were 4.2 decades off, too high in 8, which misses, and is no better than guessing one value for all (rev-vdW-DF2 was 4.0 decades off, too high in 8, and misses). About half of those references are our estimates from the dose that saturates a face, whereas the calculation is for its best site. The 12 chances that H₂ or CH₄ reacts at a collision with a metal were 1.6 decades off, too high in 12, which passes (rev-vdW-DF2 was 1.0 decades off, too high in 10, and passes). The 43 full layers' densities were 27% off, which misses. On metals the outcome was right for 42 of 43 molecules that react on heating, and 18 of 27 that leave whole, which misses. Another 5 of its slowest cases hadn't ended. No rate was checked for a precursor of Mo, Ru or Hf, on a native oxide, or for any precursor on a layer. The SiO₂ slab isn't in its lowest form. The values here count from the slab as it was prepared, unless they say otherwise.", "definitions": "Energies are electronic ones, in eV, with no zero-point term. A binding energy, a top and a reaction energy count from the surface and the molecule apart, and are negative where they lie lower. A reaction's top is its highest saddle, or what stands in for one, and its products may lie higher still. Its barrier is that top above the whole molecule's bound state, as it's given. No barrier was searched between that state and the gas or a path's start, so the desorption barrier is taken as the binding's size. A reaction's values are those of the site where its path was followed, and its product may lie lower at another. A table of the fastest reaction's rates takes each method's own fastest at each temperature. But on a layer each reaction's way in from the gas was followed too, and gives the top where it's the harder step. A layer's loss counts from the intact layer, with any co-reactant apart. It's that of one of the better-held molecules, so a weaker one may go sooner, and the last ones later. A method that has no value for it is given r²SCAN+rVV10's in the fates. Those and the uptakes are a freshly dosed layer's, before any co-reactant. A star marks what is bound to the surface, and ·H a molecule or ligand that has taken up a hydrogen.", "rates": {"about": "Rates are by transition-state theory, from each named method's energies on r²SCAN+rVV10's structures, with a value for each temperature. The spread is the range of the methods' logarithms. rev-vdW-DF2 and optB88-vdW are close kin, so their agreement shows little. Gases are ideal, with their translation, rigid rotation, symmetry number and spin. Calculated vibrations are r²SCAN+rVV10's harmonic ones, of the whole molecule and of the surface's light atoms that it engages. A small imaginary one counts as real, and any under 50 cm⁻¹ is raised to that. Vibrations from the clean face are r²SCAN+rVV10's harmonic ones for the same sort of state without the inhibitor, so they leave out any entropy that crowding takes. Estimated vibrations come from a rule of ours, which turns a gas's rigid motions into soft vibrations and is fitted to calculated ones, so their prefactors are only typical ones. On 919 calculated states, most of them outside that fit, it misses the free energy's thermal part by 12% on average (about 13-fold in a rate at 280 °C), and by far more with bulky ligands, so it's shifted to match a like calculated state where there is one. Every site is taken to cover 0.2 nm², to match the calculated one, to ignore its neighbours and to trap each molecule that strikes it while it's empty. Desorption follows from that by detailed balance. “At once” marks a constant over kT/h, about 10¹³ s⁻¹, where this theory fails and no spread is given. A reaction's rate is how fast an unreacted site is converted for good, if that were its only reaction. A product can fall back until its by-product leaves, or until a further step uses it up, which is assumed to take a second. Only the time that a site spends unreacted is counted, so a rate can exceed that step's. A reaction with no barrier, whose product lies below the bound molecule, is taken straight from the gas, with no wait as that molecule, so its rate is an upper limit. A layer's group that leaves as a molecule counts as lost only once it's in the gas. An H atom that splits off an arriving molecule on a metal is assumed not to return. The rate includes the wait for a molecule, so it can't exceed the collisions, and methods that all reach that limit may still differ on the barrier. Tunnelling, other conformers and a weakly bound molecule's free gliding are left out, so the spread isn't the whole error. These are single steps on an ideal face, and not rates of growth.", "celsius": [250, 400, 550], "pressures_Pa": {"precursor": 10, "inhibitor": 100, "co-reactant": 100}}, "surfaces": {"Mo(110)": {"is": "bare Mo(110)", "work_function_eV": {"r²SCAN+rVV10": 4.74}}, "SiO₂": {"is": "amorphous SiO₂ with 4.1 OH per nm²", "note": "This is one patch of 1.5 nm² of one glass, whose sites differ from each other and from other patches'. It has strained small rings, and hollows about 5 Å deep.", "slab's_band_edges_from_the_vacuum_eV": {"r²SCAN+rVV10": {"highest_filled": -8.15, "lowest_empty": -1.93}, "HSE06-D3(BJ)": {"highest_filled": -9.09, "lowest_empty": -1.75}}}}, "precursor_on_the_clean_surfaces": {"Mo(110)": {"cell": "1.12 nm², 64 atoms before the gas, 3×3 k-points and 510 eV", "doubts": ["Some of these results are doubtful; see the notes after them."], "whole_molecule": {"held_by": "4 bonds between its Mo and the face's Mo and 8 bonds between its Cl and the face's Mo", "shortest_distances_Å": {"its Mo to the face's Mo": 2.58, "its Cl to the face's Mo": 2.41}, "its_most_stretched_bond": "Mo–Cl, by 16%", "bader_charge_of_the_bound_molecule_e": -1.8, "binding_energy_eV": {"r²SCAN+rVV10": -6.78, "rev-vdW-DF2": -6.31, "optB88-vdW": -6.23, "spread": "0.55 eV (8%)"}, "vibrations": "calculated", "desorption": {"log10_prefactor_per_second_at_400_C": 17.4, "log10_rate_constant_per_second": {"r²SCAN+rVV10": [-46.6, -32.3, -23.3], "rev-vdW-DF2": [-42.0, -28.8, -20.4], "optB88-vdW": [-41.3, -28.2, -19.9], "spread": [5.3, 4.1, 3.4]}}}, "fastest_reaction_by_r²SCAN+rVV10_at_400_C": {"equation": "MoCl₅ → MoCl₄* + Cl*", "doubts": ["Some of these results are doubtful; see the notes after them."], "sort": "scission of its Mo–Cl bond", "bader_charge_of_the_gas's_atoms_at_its_end_e": -2.19, "reaction_energy_eV": {"r²SCAN+rVV10": -7.56, "rev-vdW-DF2": -6.98, "optB88-vdW": -6.85, "spread": "0.71 eV (9%)"}, "vibrations": "calculated", "notes_on_the_results": {"doubts": ["No barrier was found on the path to its product, so its rate is an upper limit."]}}, "notes_on_the_results": {"doubts": ["The search for poses also met a reacted state (MoCl₅ → MoCl₃* + Cl* + Cl*) at about -7.7 eV in r²SCAN+rVV10, below the bound molecule and every product on the surface that is given. No path to it is given, so the molecule may be held more firmly than these values and rates suggest."]}}, "SiO₂": {"cell": "1.45 nm², 101 atoms before the gas, 1×1 k-points and 540 eV", "whole_molecule": {"held_by": "1 bond between its Mo and the face's O and 1 hydrogen bond between its Cl and the face's H", "shortest_distances_Å": {"its Mo to the face's O": 2.28, "its Cl to the face's H": 2.11}, "bader_charge_of_the_bound_molecule_e": -0.04, "binding_energy_eV": {"r²SCAN+rVV10": -1.08, "rev-vdW-DF2": -0.9, "optB88-vdW": -1.18, "HSE06-D3(BJ)": -1.15, "spread": "0.28 eV (26%)"}, "vibrations": "calculated", "desorption": {"log10_prefactor_per_second_at_400_C": 17.6, "log10_rate_constant_per_second": {"r²SCAN+rVV10": [8.3, 10.4, 11.7], "rev-vdW-DF2": [10.0, 11.7, 12.8], "optB88-vdW": [7.4, 9.7, 11.1], "HSE06-D3(BJ)": [7.6, 9.9, 11.3], "spread": [2.6, 2.0, 1.7]}}}, "fastest_reaction_by_r²SCAN+rVV10_at_400_C": {"equation": "O–H* + MoCl₅ → O–MoCl₄* + HCl", "doubts": ["Some of these results are doubtful; see the notes after them."], "sort": "exchange of its Cl with the face's O–H", "lengths_at_its_top_Å": {"O–H, parting": 1.83, "H–Cl, forming": 1.31, "Mo–O, forming": 1.96}, "reaction_energy_with_the_by_product_in_the_gas_eV": {"r²SCAN+rVV10": -0.2, "rev-vdW-DF2": -0.15, "optB88-vdW": -0.4, "HSE06-D3(BJ)": -0.35, "spread": "0.25 eV (125%)"}, "the_same_with_the_product_settled_to_a_lower_form_which_the_rates_do_not_use_eV": {"r²SCAN+rVV10": -0.67, "rev-vdW-DF2": -0.5, "optB88-vdW": -0.65, "HSE06-D3(BJ)": -0.72, "spread": "0.22 eV (33%)"}, "desorption_barrier_of_the_by_product_eV": {"r²SCAN+rVV10": 0.34, "rev-vdW-DF2": 0.31, "optB88-vdW": 0.4, "HSE06-D3(BJ)": 0.37, "spread": "0.09 eV (26%)"}, "vibrations": "calculated", "log10_prefactor_per_second_at_400_C": 13.3, "notes_on_the_results": {"doubts": ["Another proposed path, which might be lower, came to nothing in DFT."]}}, "other_reactions": [{"equation": "MoCl₅ → MoCl₄* + Cl*", "no_result": "DFT followed it, but its top, its product or its rate was unsound, so its values are left out. As calculated it wasn't clearly faster than those that are given, though it might be."}]}}, "inhibitor_on_the_clean_surfaces": {"Mo(110)": {"cell": "1.12 nm², 64 atoms before the gas, 3×3 k-points and 510 eV", "whole_molecule": {"held_by": "2 bonds between its S and the face's Mo", "shortest_distances_Å": {"its S to the face's Mo": 2.43}, "bader_charge_of_the_bound_molecule_e": -0.29, "binding_energy_eV": {"r²SCAN+rVV10": -2.26, "rev-vdW-DF2": -2.03, "optB88-vdW": -2.06, "spread": "0.23 eV (10%)"}, "vibrations": "calculated", "desorption": {"log10_prefactor_per_second_at_400_C": 18.2, "log10_rate_constant_per_second": {"r²SCAN+rVV10": [-2.7, 2.0, 4.9], "rev-vdW-DF2": [-0.5, 3.7, 6.3], "optB88-vdW": [-0.8, 3.4, 6.1], "spread": [2.2, 1.7, 1.4]}}}, "fastest_reaction_by_r²SCAN+rVV10_at_400_C": {"equation": "HexSH → C₆H₁₃S* + H*, by S–H scission", "doubts": ["Some of these results are doubtful; see the notes after them."], "sort": "scission of its S–H bond", "bader_charge_of_the_gas's_atoms_at_its_end_e": -1.13, "vibrations": "calculated", "notes_on_the_results": {"doubts": ["No barrier was found on the path to its product, so its rate is an upper limit."]}}, "other_reactions": [{"equation": "HexSH → C₆H₁₃* + S* + H*, in which further bonds part too", "doubts": ["Some of these results are doubtful; see the notes after them."], "notes_on_the_results": {"doubts": ["Bonds other than its own changed too, and the energies include that.", "On its path the molecule comes near its periodic image, so the values include that contact."]}}]}, "SiO₂": {"cell": "1.45 nm², 101 atoms before the gas, 1×1 k-points and 540 eV", "whole_molecule": {"held_by": "2 hydrogen bonds between its S and the face's H", "shortest_distances_Å": {"its S to the face's H": 2.21}, "bader_charge_of_the_bound_molecule_e": 0.09, "binding_energy_eV": {"r²SCAN+rVV10": -1.04, "rev-vdW-DF2": -0.99, "optB88-vdW": -1.29, "HSE06-D3(BJ)": -1.16, "ωB97M-V": -1.05, "spread": "0.30 eV (29%)"}, "vibrations": "calculated", "desorption": {"log10_prefactor_per_second_at_400_C": 17.7, "log10_rate_constant_per_second": {"r²SCAN+rVV10": [9.0, 11.0, 12.2], "rev-vdW-DF2": [9.6, 11.4, 12.5], "optB88-vdW": [6.6, 9.1, 10.6], "HSE06-D3(BJ)": [7.8, 10.1, 11.4], "ωB97M-V": [8.9, 10.9, 12.1], "spread": [3.0, 2.3, 1.9]}}}, "fastest_reaction_by_r²SCAN+rVV10_at_400_C": {"equation": "OH* + HexSH → C₆H₁₃S* + H₂O", "sort": "condensation of its S–H with the face's O–H group", "lengths_at_its_top_Å": {"S–H, parting": 2.88, "Si–O, parting": 2.25, "H–O, forming": 0.98, "Si–S, forming": 2.16}, "reaction_energy_with_the_by_product_in_the_gas_eV": {"r²SCAN+rVV10": 0.34, "rev-vdW-DF2": 0.29, "optB88-vdW": 0.1, "HSE06-D3(BJ)": 0.15, "ωB97M-V": 0.29, "spread": "0.24 eV (71%)"}, "desorption_barrier_of_the_by_product_eV": {"r²SCAN+rVV10": 0.38, "rev-vdW-DF2": 0.35, "optB88-vdW": 0.39, "HSE06-D3(BJ)": 0.36, "ωB97M-V": 0.36, "spread": "0.04 eV (11%)"}, "vibrations": "calculated", "log10_prefactor_per_second_at_400_C": 12.3}, "other_reactions": [{"equation": "HexSH → C₆H₁₃S* + H*, by S–H scission, opening one of the face's Si–O bonds", "doubts": ["Some of these results are doubtful; see the notes after them."], "notes_on_the_results": {"doubts": ["At 400 °C its product mostly falls back.", "One of its bonds parts where no saddle was located, so its saddle is that of another stage.", "A path with a saddle 0.16 eV lower was passed over, for its poorer product or its other stages."]}}]}}, "inhibitor_layers": {"Mo(110)": {"form": "a layer of C₆H₁₃S from HexSH, held by S–Mo bonds (HexSH → C₆H₁₃S* + ½ H₂)", "molecules_in_the_cell": 9, "molecules_per_nm2": 5.9, "height_Å": 10.2, "bonds_to_the_face": {"S–Mo": {"for_each_molecule": 3.0, "mean_Å": 2.52}}, "share_of_the_face_hidden_from_above": 1.0, "widest_opening_from_above_Å": 0.0, "widest_opening_with_one_missing_Å": 0.0, "energy_of_adding_the_first_eV": {"r²SCAN+rVV10": -3.24, "rev-vdW-DF2": -2.99, "optB88-vdW": -3.0, "spread": "0.25 eV (8%)"}, "loss_by_heat": {"equation": "C₆H₁₃S* → C₆H₁₃* + S*", "doubts": ["Some of these results are doubtful; see the notes after them."], "reaction_energy_eV": {"r²SCAN+rVV10": 0.16, "rev-vdW-DF2": 0.11, "optB88-vdW": 0.18, "spread": "0.07 eV (44%)"}, "vibrations": "estimated", "log10_rate_of_crossing_its_top_per_molecule_per_second": {"r²SCAN+rVV10": [6.1, 7.7, 8.8], "rev-vdW-DF2": [6.5, 8.0, 9.1], "optB88-vdW": [6.6, 8.1, 9.1], "spread": [0.5, 0.4, 0.3]}, "notes_on_the_results": {"doubts": ["By r²SCAN+rVV10 at 400 °C its product mostly falls back, so its rate of crossing is an upper limit on its decomposing by this path.", "In C₆H₁₃S* → C₆H₁₃* + S* nothing was followed to the gas. Its products lie where the path ended, which may be far above their lowest places. So the molecule may decompose nearly as fast as it crosses that top.", "The layer is crowded, in that its weakest molecule gains 0.6 eV less than a lone one in r²SCAN+rVV10. Any one molecule's loss can relieve that, so a fast loss may only thin the layer."]}}}, "SiO₂": {"form": "a layer of C₆H₁₃S from HexSH, held by S–Si bonds, in place of some of the face's OH (HexSH + OH* → C₆H₁₃S* + H₂O)", "molecules_in_the_cell": 5, "molecules_per_nm2": 3.4, "height_Å": 5.7, "bonds_to_the_face": {"S–Si": {"for_each_molecule": 1.0, "mean_Å": 2.11}}, "share_of_the_face_hidden_from_above": 1.0, "widest_opening_from_above_Å": 0.2, "widest_opening_with_one_missing_Å": 3.3, "face's_protons_left_in_the_cell": {"O–H": 1}, "energy_of_adding_the_first_eV": {"r²SCAN+rVV10": -0.01, "rev-vdW-DF2": -0.03, "optB88-vdW": -0.29, "HSE06-D3(BJ)": -0.21, "ωB97M-V": -0.08, "spread": "0.28 eV"}, "notes_on_the_results": {"doubts": ["By r²SCAN+rVV10 this form wouldn't be taken up in 100 s at 100 Pa and then stay for a second, between 100 and 300 °C, so the layer may not form.", "At 200 °C, with the inhibitor at 100 Pa and what it gives off at 0.1 Pa, this layer's free energy is about 1.2 eV a cell above that of a layer of 1 molecule, by r²SCAN+rVV10 and a lone molecule's thermal terms. So it would fill only with more of the inhibitor, or less of that gas."]}}}, "precursor_on_a_full_layer": {"Mo(110)": {"note": "These take the layer as given, though r²SCAN+rVV10 doesn't show it to stay at 250 or 400 or 550 °C.", "cell": "1.54 nm², with 268 atoms in the slab and its layer, 2×2 k-points and a cutoff of 510 eV", "doubts": ["Some of these results are doubtful; see the notes after them."], "whole_molecule": {"held_by": "the charge that it has traded with the surface, with no bond or hydrogen bond, going by distances", "shortest_distances_Å": {"its Mo to an inhibitor's H": 2.79}, "height_of_its_Mo_above_the_undisturbed_layer's_highest_heavy_atom_Å": 3.0, "bader_charge_of_the_bound_molecule_e": -0.59, "binding_energy_eV": {"r²SCAN+rVV10": -1.46, "rev-vdW-DF2": -1.15, "optB88-vdW": -1.34, "spread": "0.31 eV (21%)"}, "vibrations": "estimated", "desorption": {"log10_prefactor_per_second_at_400_C": 16.8, "log10_rate_constant_per_second": {"r²SCAN+rVV10": [4.1, 7.0, 8.8], "rev-vdW-DF2": [7.2, 9.4, 10.7], "optB88-vdW": [5.3, 7.9, 9.5], "spread": [3.1, 2.4, 1.9]}}}, "notes_on_the_results": {"doubts": ["The bound precursor is partly or wholly an ion, with no bond to the face or the layer. Such ions repel, so this binding holds only for about one to a cell, and doesn't show that they would fill the sites. No hybrid checked that transfer of charge, which semilocal functionals tend to overstate."]}}, "SiO₂": "It wasn't calculated, since this layer isn't shown to stay at any of these temperatures, by any of the methods."}, "precursor_on_a_layer_with_one_molecule_missing": {"Mo(110)": {"note": "These take the layer as given, though r²SCAN+rVV10 doesn't show it to stay at 250 or 400 or 550 °C.", "cell": "1.54 nm², with 248 atoms in the slab and its layer, 2×2 k-points and a cutoff of 510 eV", "doubts": ["Some of these results are doubtful; see the notes after them."], "not_searched": ["The products of scission of its Mo–Cl bond didn't keep their bonds as DFT relaxed them."], "whole_molecule": {"held_by": "the charge that it has traded with the surface, with no bond or hydrogen bond, going by distances", "shortest_distances_Å": {"its Cl to an inhibitor's H": 2.79}, "height_of_its_Mo_above_the_undisturbed_layer's_highest_heavy_atom_Å": 2.2, "bader_charge_of_the_bound_molecule_e": -0.66, "binding_energy_eV": {"r²SCAN+rVV10": -1.8, "rev-vdW-DF2": -1.43, "optB88-vdW": -1.67, "spread": "0.37 eV (21%)"}, "vibrations": "estimated", "desorption": {"log10_prefactor_per_second_at_400_C": 16.8, "log10_rate_constant_per_second": {"r²SCAN+rVV10": [0.8, 4.4, 6.7], "rev-vdW-DF2": [4.4, 7.2, 8.9], "optB88-vdW": [2.1, 5.5, 7.5], "spread": [3.6, 2.8, 2.2]}}}, "notes_on_the_results": {"doubts": ["The whole precursor binds more strongly once it has entered between the inhibitors, which is listed as a reaction.", "The bound precursor is partly or wholly an ion, with no bond to the face or the layer. Such ions repel, so this binding holds only for about one to a cell, and doesn't show that they would fill the sites. No hybrid checked that transfer of charge, which semilocal functionals tend to overstate.", "The search met a form of the layer that lies 0.24 eV below the one that it was given, and its energies count from that."]}}, "SiO₂": "It wasn't calculated, since this layer isn't shown to stay at any of these temperatures, by any of the methods."}, "comparison": {"about": "These are calculated steps on ideal slabs, and no forecast of whether or where a film grows, even where the methods agree. A rule that we built on such steps called 22 of 50 published cases of selective deposition rightly (44%), where always saying “no selectivity” gets 25. What follows comes from the same states as the rates above. The precursor's uptake is how often an empty site gains it for at least a second. Where the bound molecule stays that long, every collision is assumed to count, less any that a calculated saddle before that state turns back. Otherwise it's the collisions times the chance of its likeliest reaction that leaves its central atom there. It has a range where a product can fall back or carry that atom off, or where the whole molecule, if it ignored its neighbours, would fill most sites but leaves within a second, as the further step that uses that state up takes a second or no time. Where r²SCAN+rVV10 has a by-product leave within that second, its calculated exit is the further step, and gives no range. By our own criterion the inhibitor stays where a lone molecule takes the layer's form within 100 s at 100 Pa, and then can't return to the gas within a second. A form that loses an H to a metal, or an acidic one to a bare metallic nitride's N or a metal's adsorbed O (whose hop to the metal is assumed), stays instead unless it's over 0.2 eV uphill in free energy, with that H adsorbed or gone as H₂ at 0.1 Pa, and always where we lack the H's energy. The layer is then taken to be complete, unless heat removes one of its molecules, or takes one over the top of a scission on a metal (other than a β hydrogen's), within a second, which may only thin it, and the precursor then has no rate. Nor has it where a form that wouldn't last crosses such a top, or loses one of two fragments other than H, sooner than it returns to the gas. Otherwise, where no form stays the surface is taken to be clean, though a few molecules may still break there, and where only another form does, whose layer wasn't calculated, the precursor has no rate. A layer is full by our own cut-off on what a further molecule gains, and a missing molecule's site is as it was before the inhibitor came. Further bonds, cross-links and reactions of a molecule's leftover ligands are left out, and only a few sorts of loss were searched. A form that has given off a by-product is assumed not to return, though on a hydroxylated oxide it might, by taking a neighbouring OH's proton.", "the_inhibitor's_fate": {"Mo(110)": {"r²SCAN+rVV10": ["thins or decomposes", "thins or decomposes", "thins or decomposes"], "rev-vdW-DF2": ["thins or decomposes", "thins or decomposes", "thins or decomposes"], "optB88-vdW": ["thins or decomposes", "thins or decomposes", "thins or decomposes"]}, "SiO₂": {"r²SCAN+rVV10": ["reacts too slowly to stay", "reacts too slowly to stay", "reacts too slowly to stay"], "rev-vdW-DF2": ["reacts too slowly to stay", "reacts too slowly to stay", "reacts too slowly to stay"], "optB88-vdW": ["reacts too slowly to stay", "reacts too slowly to stay", "reacts too slowly to stay"], "HSE06-D3(BJ)": ["reacts too slowly to stay", "reacts too slowly to stay", "reacts too slowly to stay"], "ωB97M-V": ["reacts too slowly to stay", "reacts too slowly to stay", "reacts too slowly to stay"]}}, "log10_of_the_precursor's_uptake_on_Mo(110)_over_that_on_SiO₂": {"without the inhibitor": {"r²SCAN+rVV10": [1.0, 1.8, 2.2], "rev-vdW-DF2": [2.0, 2.5, 2.8], "optB88-vdW": [0.0, 0.4, 1.0], "spread": [2.0, 2.1, 1.8]}}, "at_400_C": {"the inhibitor": "By r²SCAN+rVV10, on Mo(110) the inhibitor thins or decomposes, and on SiO₂ it reacts too slowly to stay. On Mo(110) heat breaks up a better-held molecule of the layer in very roughly 10^-8 s (C₆H₁₃S* → C₆H₁₃* + S*, +0.2 eV), though its fragments may rejoin. What that leaves can differ from the calculated gap.", "without the inhibitor": "By r²SCAN+rVV10, on Mo(110) the precursor binds by 6.8 eV and stays, and is assumed to be taken up at every collision, which is an upper limit, as any barrier on its way in is left out. On SiO₂ the precursor is taken up by reacting (O–H* + MoCl₅ → O–MoCl₄* + HCl), at about 10^2 s⁻¹. On SiO₂ that reaction may have an easier way than the one that is given, so the rate may be too low. Its calculated uptake is at least tenfold faster on Mo(110) by r²SCAN+rVV10 and rev-vdW-DF2, but within tenfold on the two by optB88-vdW. It's over 1 s⁻¹ on both by all 3 methods."}}, "run_times": {"about": "Measured hours of all the calculations that this pair draws on, most of which other records share. A card is a GPU.", "programs": ["dft", "dft", "PET-MAD-S 1.6.0", "simple-dftd3 1.7"], "r²SCAN+rVV10": {"core_hours": 2492.64}, "rev-vdW-DF2": {"core_hours": 276.74}, "optB88-vdW": {"core_hours": 308.7}, "HSE06-D3(BJ)": {"core_hours": 1.45, "card_hours": 0.14}, "ωB97M-V": {"core_hours": 0.19, "card_hours": 0.18}, "searches, and other runs": {"core_hours": 867.95, "card_hours": 0.22}}}